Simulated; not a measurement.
{"material": "amorphous Ge₆₈Si₁₇Al₁₅ oxide", "family": "optical oxide films and glasses", "design": {"base": "Ge", "second": "Si", "second_percent": 17, "third": "Al", "third_percent": 15, "fourth": null, "fourth_percent": 0}, "nominal_atomic_percent": {"Al": 5.13, "Ge": 23.25, "O": 65.81, "Si": 5.81}, "method": "One cell of this glass, which learned potentials quenched from the melt and DFT then relaxed. One cell's values scatter about the glass's. Springs kept the hot anions from pairing. So fast a quench leaves more disorder than a real glass has, and the composition may really crystallise or unmix. VASP then calculated the cells in r²SCAN+rVV10 at one k-point, without spin. A cell counts as relaxed if no force is over 0.15 eV/Å. A learned potential proposes how the ions follow a strain or a field, and directions in which it slides are pinned. That can leave one cell's modulus a fifth too high. The moduli are Voigt's averages, an upper bound. Neighbours are counted within 1.32 times the cation's usual distance to its three nearest anions, and their means are over the cations. The mean bond length averages each kind of bond's median. The formation energy is from the elements' crystals and molecules, whose runs had their own cutoff and k-meshes, with no correction. The electrons' responses are plain r²SCAN's. The spectrum is of independent electrons on a finer mesh, with the empty bands raised by HSE06's shift. Tauc's line is fitted where α is 30,000 to 200,000 per cm, and no gap is given where it ends well below the cells' lowest transitions. The index is at 633 nm, from ε∞ in a finite field, with that spectrum's dispersion.", "check_against_measurements": {"summary": "Against measurements on dense films and bulk glasses of oxides and oxynitrides, this method's mean error, and its root-mean-square error in a change, were: density 1% low and 5% (45 cases); Young's modulus 18% low and 21% (29 cases); index 1% high and 3% (34 cases); dielectric constant κ 3% low and 37% (76 cases); Tauc gap 13% low and 23% (31 cases, and 1 with no value). Over amorphous materials of all sorts, they were 1% high and 2% for 50 bond lengths, and 1% high and 13% for 53 coordination numbers. No formation energy or thermal conductivity was compared.", "properties": {"density": {"bar": "met", "least_change_taken_as_resolved": "12%"}, "Young's modulus": {"bar": "missed, with an error in a change of 21% (23% among films), against a bar of 11% and 64% for predicting no change", "least_change_taken_as_resolved": "26%"}, "refractive index": {"bar": "missed, with an error in a change of 4.1% among films, against a bar of 3.5% and 19% for predicting no change", "least_change_taken_as_resolved": "7%"}, "dielectric constant κ": {"bar": "missed, with an error in a change of 37% (45% among films), against a bar of 15% and 90% for predicting no change", "least_change_taken_as_resolved": "57%"}, "Tauc gap": {"bar": "missed, with an error in a change of 23%, against a bar of 9% and 39% for predicting no change", "least_change_taken_as_resolved": "26%"}, "mean bond length": {"bar": "missed, with an error in a change of 2.7% among films, against a bar of 2% and 22% for predicting no change", "least_change_taken_as_resolved": "4%"}, "mean coordination number": {"bar": "missed, with an error in a change of 13% (15% among films), against a bar of 10% and 69% for predicting no change", "least_change_taken_as_resolved": "17%"}}}, "atoms_in_the_cell": {"Al": 6, "Ge": 23, "O": 65, "Si": 5}, "density_g_per_cm3": 3.21, "youngs_modulus_gpa": 41.023, "mean_coordination": 4.059, "mean_bond_length_angstrom": 1.737, "formation_energy_ev_per_atom": -2.087, "static_dielectric_constant": 5.46, "refractive_index": 1.585, "tauc_gap_ev": 5.12, "bulk_modulus_gpa": 26.12, "shear_modulus_gpa": 16.565, "electronic_dielectric_constant": 2.469, "hse06_gap_between_levels_at_gamma_ev": 4.753, "failures": [], "structure_from_the_learned_potential": {"cubic_cell_side_angstrom": 11.634, "positions_angstrom": {"Al": [[9.037, 10.419, 1.617], [8.698, 10.905, 9.789], [5.053, 9.18, 2.62], [10.302, 7.786, 9.127], [1.811, 10.809, 9.528], [3.212, 6.574, 6.996]], "Ge": [[8.033, 5.338, 9.128], [10.963, 9.647, 10.758], [3.314, 6.875, 11.392], [5.001, 2.232, 7.574], [10.897, 1.151, 3.009], [6.049, 5.065, 6.571], [0.338, 10.473, 4.583], [8.888, 2.504, 10.388], [3.219, 6.617, 2.772], [6.366, 6.905, 11.083], [4.568, 3.886, 2.364], [11.181, 3.509, 1.152], [2.141, 2.362, 8.843], [10.252, 7.949, 3.711], [3.216, 3.842, 11.186], [1.246, 3.823, 6.278], [6.124, 11.152, 0.68], [3.266, 10.7, 4.378], [6.104, 11.111, 9.023], [8.043, 5.965, 4.259], [3.624, 2.061, 4.818], [0.503, 5.919, 2.184], [0.442, 6.977, 6.345]], "O": [[9.915, 3.18, 0.057], [7.315, 2.389, 11.104], [5.935, 8.018, 9.813], [9.063, 6.662, 9.433], [4.482, 1.352, 6.159], [8.048, 6.169, 2.511], [9.976, 9.641, 9.206], [11.43, 3.884, 5.348], [9.014, 8.722, 2.292], [10.262, 11.483, 2.153], [4.81, 10.524, 3.706], [2.043, 7.882, 6.361], [10.888, 4.516, 2.768], [1.777, 9.958, 3.737], [1.775, 5.795, 3.397], [4.522, 5.495, 3.006], [1.958, 9.555, 8.402], [7.468, 11.097, 1.746], [0.521, 4.905, 0.713], [2.741, 0.738, 4.176], [4.638, 10.128, 9.006], [6.88, 11.011, 10.67], [0.899, 2.944, 7.735], [0.269, 2.108, 1.885], [0.027, 0.546, 4.458], [5.976, 3.567, 1.404], [4.714, 2.756, 3.67], [6.842, 5.362, 10.439], [5.003, 9.877, 0.986], [11.308, 7.965, 10.61], [0.603, 10.081, 6.273], [5.331, 1.084, 0.621], [11.17, 7.334, 7.704], [3.593, 3.098, 8.19], [6.524, 5.577, 4.962], [2.315, 6.874, 1.198], [7.586, 7.682, 0.398], [11.086, 7.289, 2.252], [0.712, 10.687, 10.824], [10.562, 9.599, 4.14], [6.198, 3.373, 7.046], [6.472, 8.238, 2.81], [4.018, 7.635, 8.056], [1.898, 2.925, 10.484], [2.998, 5.438, 10.448], [8.862, 7.447, 4.696], [7.212, 5.804, 7.639], [4.926, 6.643, 0.44], [5.568, 1.122, 8.776], [4.363, 5.441, 6.48], [9.485, 10.293, 11.518], [8.81, 3.755, 9.145], [4.759, 3.159, 10.748], [2.533, 3.357, 5.253], [9.345, 0.939, 9.849], [7.62, 10.708, 8.343], [3.331, 8.34, 10.469], [3.135, 3.787, 1.307], [9.039, 4.617, 4.733], [3.278, 10.216, 6.095], [9.842, 2.371, 3.708], [1.583, 5.559, 6.732], [3.736, 8.157, 3.223], [2.238, 0.663, 8.874], [11.448, 6.972, 4.777]], "Si": [[5.883, 2.54, 0.135], [2.024, 9.521, 6.816], [7.722, 7.704, 2.015], [10.31, 3.834, 4.196], [4.483, 8.519, 9.291]]}}, "structure_relaxed_by_dft": {"cubic_cell_side_angstrom": 11.594, "positions_angstrom": {"Al": [[9.016, 10.388, 1.617], [8.677, 10.854, 9.751], [5.055, 9.148, 2.626], [10.268, 7.764, 9.103], [1.805, 10.768, 9.504], [3.175, 6.532, 6.973]], "Ge": [[8.004, 5.327, 9.092], [10.931, 9.606, 10.741], [3.269, 6.866, 11.366], [4.982, 2.233, 7.564], [10.879, 1.156, 2.982], [6.024, 5.051, 6.547], [0.324, 10.455, 4.583], [8.868, 2.497, 10.343], [3.229, 6.596, 2.808], [6.326, 6.868, 11.048], [4.57, 3.871, 2.358], [11.16, 3.515, 1.145], [2.127, 2.347, 8.814], [10.215, 7.932, 3.688], [3.178, 3.84, 11.156], [1.245, 3.786, 6.243], [6.109, 11.118, 0.682], [3.251, 10.646, 4.358], [6.087, 11.07, 8.982], [8.011, 5.946, 4.242], [3.627, 2.039, 4.801], [0.547, 5.932, 2.156], [0.42, 6.935, 6.314]], "O": [[9.866, 3.17, 0.078], [7.28, 2.372, 11.028], [5.895, 7.988, 9.783], [9.005, 6.668, 9.425], [4.481, 1.337, 6.151], [8.044, 6.135, 2.486], [9.957, 9.606, 9.172], [11.393, 3.854, 5.31], [8.992, 8.693, 2.274], [10.274, 11.427, 2.125], [4.803, 10.509, 3.685], [2.021, 7.846, 6.334], [10.865, 4.526, 2.745], [1.751, 9.91, 3.718], [1.784, 5.764, 3.417], [4.544, 5.481, 3.007], [1.951, 9.506, 8.389], [7.454, 11.081, 1.75], [0.553, 4.9, 0.689], [2.717, 0.726, 4.167], [4.614, 10.095, 8.966], [6.86, 10.961, 10.63], [0.878, 2.897, 7.695], [0.307, 2.108, 1.864], [0.024, 0.574, 4.456], [5.972, 3.561, 1.38], [4.722, 2.722, 3.648], [6.795, 5.323, 10.394], [5.007, 9.822, 0.986], [11.279, 7.922, 10.585], [0.601, 10.069, 6.275], [5.299, 1.081, 0.602], [11.115, 7.289, 7.678], [3.567, 3.109, 8.157], [6.487, 5.546, 4.93], [2.286, 6.874, 1.236], [7.551, 7.66, 0.385], [11.083, 7.303, 2.229], [0.71, 10.66, 10.803], [10.502, 9.575, 4.161], [6.193, 3.366, 7.045], [6.462, 8.192, 2.812], [3.968, 7.587, 8.047], [1.856, 2.918, 10.455], [2.952, 5.436, 10.411], [8.82, 7.434, 4.68], [7.194, 5.806, 7.6], [4.883, 6.609, 0.45], [5.552, 1.126, 8.772], [4.335, 5.415, 6.454], [9.435, 10.24, 11.478], [8.806, 3.753, 9.101], [4.72, 3.156, 10.695], [2.545, 3.353, 5.215], [9.322, 0.926, 9.82], [7.604, 10.66, 8.3], [3.298, 8.345, 10.457], [3.116, 3.792, 1.322], [9.011, 4.607, 4.726], [3.277, 10.16, 6.075], [9.792, 2.376, 3.635], [1.568, 5.522, 6.716], [3.737, 8.144, 3.253], [2.275, 0.646, 8.842], [11.394, 6.93, 4.742]], "Si": [[5.855, 2.537, 0.111], [2.015, 9.481, 6.801], [7.707, 7.669, 1.998], [10.271, 3.827, 4.158], [4.443, 8.492, 9.262]]}}, "run_times": ["melt and quench on the learned potential PET-MAD-S 1.6 (with VASP's single points, to correct its pressure), 6 runs (97 to 102 atoms): 5,889 to 11,684 s each on 4 vCPUs (AMD EPYC).", "r²SCAN+rVV10 relaxation in VASP, 6 runs (97 to 102 atoms): 594 to 2,361 s each on 16 vCPUs (AMD EPYC, Intel Xeon).", "r²SCAN response to a field in VASP, 4 runs (97 to 102 atoms): 2,310 to 3,250 s each on 16 vCPUs (AMD EPYC, Intel Xeon).", "r²SCAN response to a field in VASP (again, by damped steps, as the Born charges had missed their sum rule), 3 runs (97 to 102 atoms): 3,997 to 4,793 s each on 16 vCPUs (AMD EPYC).", "r²SCAN+rVV10 force constants in VASP, 4 runs (97 to 102 atoms): 856 to 2,110 s each on 16 vCPUs (AMD EPYC).", "r²SCAN+rVV10 elastic constants in VASP, 6 runs (97 to 102 atoms): 2,198 to 4,895 s each on 16 vCPUs (AMD EPYC, Intel Xeon).", "HSE06 levels in VASP, 4 runs (97 to 102 atoms): 253 to 390 s each on 16 vCPUs (AMD EPYC, Intel Xeon).", "r²SCAN optical spectrum in VASP, 4 runs (97 to 102 atoms): 743 to 1,505 s each on 16 vCPUs (AMD EPYC, Intel Xeon)."]}